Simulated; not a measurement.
{"material": "TiGe₂ on O-terminated diamond(111)", "family": "contacts to diamond", "design": {"semiconductor": "diamond", "face": "(111)", "contact": "TiGe2", "termination": "O"}, "name": "TiGe₂ on O-terminated diamond(111)", "semiconductor": "diamond", "semiconductor_face": "(111)", "contact": "TiGe2", "contact_structure": "C54", "contact_space_group": "Fddd", "spin": "none, so any magnetic order is left out", "terminating_element": "O", "segregated_element": null, "method": "Periodic cells of alternating semiconductor and contact, each with two interfaces and its own orientation of the contact, which takes the strain. The learned potential PET-MAD chose each cell's endings and arrangement. Our DFT code then relaxed all but the semiconductor's middle in r²SCAN (PAW, 480 eV). A barrier joins r²SCAN's Fermi level to the bulk's HSE06 band edges through the electrostatic potential in that middle, with spin–orbit coupling in the valence edge. It and the interface energy are means of the cell's two interfaces. The interface energy is against the bulk semiconductor and the strained contact, whose strain energy is the learned potential's, at the chemical potentials given, which are in the middle of any range that is left free, and against the pure element for any added atoms. That with no reservoir has each cell at the potentials that favour it least, of those that the two crystals allow. A relaxation has settled once its forces are under 0.12 eV/Å and the next step promises under 0.03 eV, or once they are under 0.35 eV/Å and two steps have gained under 0.03 eV.", "check_against_measurements": {"summary": "This method failed its comparison with measurements on such contacts. Against published hole barriers of 38 contacts on bare or terminated diamond, it was 0.62 eV off (root mean square), and 0.31 eV too high on average. The difference between two contacts or terminations was 0.66 eV off, which ties with the 0.67 eV of predicting none. Compounds and interface energies are unchecked. That comparison came before terminated faces were made to keep their order, and a rerun of most of those cases was no better. The calculated gap is 5.30 eV, against a measured 5.47 (as quoted by Baumann and Nemanich, Journal of Applied Physics 83, 2072, 1998). So these values are this method's, and aren't known to be a real contact's.", "properties": {}}, "notes": ["the interface energy includes the added atoms' binding, against their own gas or crystal, so it can be negative", "every interface is clean and at 0 K; the search lets the outer 3 to 4 Å of each crystal mix, which for a reactive metal can take up most or all of the contact, as that may be only 11 Å thick", "the search is short and can miss the lowest arrangement, and the barriers have no image lowering or band bending", "the k-mesh is shifted to leave out the zone's centre, so states at a band's very edge aren't sampled; a negative barrier means that the Fermi level lies in the band, and its size is rough", "VASP supplied the band edges' small steps from the k-mesh to the true extrema, and the spin–orbit shift", "each face has one terminating atom for each of its outer atoms, and the search favoured arrangements that keep that layer on it under the contact"], "electron_barrier_eV": 4.09, "hole_barrier_eV": 1.2, "hse06_band_gap_eV": 5.3, "interface_energy_J_per_m2": -2.74, "interface_energy_with_no_reservoir_J_per_m2": -2.52, "values_are": "means over the cells", "cells_without_a_result": 0, "barrier_standard_error_eV": 0.37, "barrier_standard_error_is": "from the 0.52 eV by which such a contact's cells usually scatter", "chemical_potentials_against_the_elements_eV": {"C": 0.0, "Ti": -0.6, "Ge": -0.3}, "cells": [{"contact_face": "(001)", "contact_strains_percent": [1.2, -0.0], "area_angstrom2": 22.0, "formula": "C64Ge12O8Ti7", "electron_barrier_eV": 4.05, "hole_barrier_eV": 1.24, "interface_energy_J_per_m2": -2.81, "k_mesh": [6, 6, 1], "largest_force_eV_per_angstrom": 0.281, "relaxation_settled": true, "thickest_mixed_layer_angstrom": 0.0, "contact_atoms": 19, "contact_atoms_over_3.6_angstrom_from_the_semiconductors": 15, "structure_from_the_learned_potential": {"lattice_angstrom": [[5.035, 0.0, 0.0], [-2.518, 4.361, 0.0], [0.062, -0.2, 33.747]], "species": ["Ti", "Ge", "Ge", "Ti", "Ge", "O", "O", "O", "O", "C", "C", "C", "C", "C", "C", "C", "C", "C", "C", "C", "C", "C", "C", "C", "C", "C", "C", "C", "C", "C", "C", "C", "C", "C", "C", "C", "C", "C", "C", "C", "C", "C", "C", "C", "C", "C", "C", "C", "C", "C", "C", "C", "C", "C", "C", "C", "C", "C", "C", "C", "C", "C", "C", "C", "C", "C", "C", "C", "C", "C", "C", "C", "C", "O", "O", "O", "O", "Ge", "Ti", "Ti", "Ge", "Ge", "Ti", "Ge", "Ge", "Ge", "Ge", "Ti", "Ti", "Ge", "Ge"], "cartesian_positions_angstrom": [[2.523, 2.841, -12.502], [-0.121, 1.452, -12.414], [0.122, 4.273, -12.395], [1.237, 0.735, -10.208], [2.186, 3.094, -10.089], [0.784, 3.897, -9.343], [-0.239, 1.591, -9.309], [-1.7, 3.859, -8.732], [2.096, 1.714, -8.73], [-0.643, 1.82, -7.997], [0.535, 4.043, -7.975], [-0.817, 3.351, -7.809], [2.979, 1.2, -7.808], [1.221, 3.652, -6.503], [-0.029, 1.461, -6.5], [-1.225, 3.598, -6.367], [2.558, 1.433, -6.367], [1.248, 2.181, -6.027], [2.508, 4.357, -6.027], [0.006, 4.352, -5.817], [3.788, 2.165, -5.817], [1.255, 2.188, -4.398], [5.03, -0.002, -4.4], [-1.254, 2.173, -4.333], [0.007, 4.354, -4.33], [1.252, 0.73, -3.871], [0.005, 2.898, -3.838], [3.786, 0.72, -3.837], [2.513, 2.909, -3.866], [1.259, 0.727, -2.313], [0.0, 2.907, -2.313], [3.777, 0.727, -2.313], [2.518, 2.907, -2.313], [2.518, 1.454, -1.799], [1.259, 3.634, -1.799], [0.0, 1.454, -1.799], [-1.259, 3.634, -1.799], [2.518, 1.454, -0.257], [1.259, 3.634, -0.257], [0.0, 1.454, -0.257], [-1.259, 3.634, -0.257], [-1.259, 2.18, 0.257], [-2.518, 4.361, 0.257], [1.259, 2.18, 0.257], [0.0, 4.361, 0.257], [-1.259, 2.18, 1.799], [-2.518, 4.361, 1.799], [1.259, 2.18, 1.799], [0.0, 4.361, 1.799], [0.0, 2.907, 2.313], [1.259, 0.727, 2.313], [2.518, 2.907, 2.313], [3.777, 0.727, 2.313], [-0.01, 2.905, 3.844], [1.253, 0.721, 3.866], [2.517, 2.904, 3.868], [3.765, 0.73, 3.835], [-0.016, 1.449, 4.338], [1.252, 3.642, 4.328], [2.515, 1.449, 4.39], [-1.258, 3.628, 4.396], [-0.013, 1.442, 5.825], [1.253, 3.63, 5.818], [2.51, 1.447, 6.01], [-1.248, 3.617, 6.02], [1.203, 2.202, 6.363], [5.011, -0.001, 6.397], [-1.242, 2.15, 6.48], [0.03, 4.341, 6.481], [0.773, 2.46, 7.8], [4.546, 0.275, 7.845], [-0.626, 1.815, 7.913], [0.631, 3.993, 7.935], [1.61, 1.892, 8.688], [-2.345, 4.274, 9.022], [-1.014, 2.099, 9.248], [0.217, 4.23, 9.243], [2.411, 2.625, 10.07], [3.913, 0.548, 10.488], [2.569, 2.652, 12.577], [-0.092, 4.047, 12.527], [0.23, 1.251, 12.6], [1.335, 0.474, 14.817], [1.294, 3.409, 14.718], [3.858, 1.916, 14.736], [2.578, 4.103, 16.941], [2.586, 1.215, 16.948], [0.066, 2.666, 16.938], [3.84, 0.477, 19.084], [-1.157, 3.405, 19.153], [1.285, 1.914, 19.149]]}, "structure_relaxed_in_r2scan": {"lattice_angstrom": [[5.035, 0.0, 0.0], [-2.518, 4.361, 0.0], [0.116, -0.232, 33.875]], "species": ["Ti", "Ge", "Ge", "Ti", "Ge", "O", "O", "O", "O", "C", "C", "C", "C", "C", "C", "C", "C", "C", "C", "C", "C", "C", "C", "C", "C", "C", "C", "C", "C", "C", "C", "C", "C", "C", "C", "C", "C", "C", "C", "C", "C", "C", "C", "C", "C", "C", "C", "C", "C", "C", "C", "C", "C", "C", "C", "C", "C", "C", "C", "C", "C", "C", "C", "C", "C", "C", "C", "C", "C", "C", "C", "C", "C", "O", "O", "O", "O", "Ge", "Ti", "Ti", "Ge", "Ge", "Ti", "Ge", "Ge", "Ge", "Ge", "Ti", "Ti", "Ge", "Ge"], "cartesian_positions_angstrom": [[2.457, 2.938, -12.528], [-0.075, 1.481, -12.46], [-0.056, 4.393, -12.466], [1.163, 0.778, -10.225], [2.25, 3.058, -10.026], [0.82, 3.889, -9.321], [-0.29, 1.618, -9.317], [-1.691, 3.88, -8.727], [2.088, 1.706, -8.725], [-0.656, 1.833, -7.998], [0.553, 4.04, -7.964], [-0.814, 3.366, -7.808], [2.974, 1.2, -7.81], [1.211, 3.656, -6.499], [-0.037, 1.468, -6.501], [-1.233, 3.61, -6.369], [2.55, 1.441, -6.371], [1.245, 2.186, -6.031], [2.501, 4.36, -6.026], [-0.006, 4.364, -5.818], [3.779, 2.177, -5.823], [1.251, 2.184, -4.408], [5.028, 0.006, -4.404], [-1.252, 2.178, -4.335], [0.001, 4.36, -4.33], [1.251, 0.732, -3.871], [0.006, 2.906, -3.842], [3.779, 0.723, -3.842], [2.51, 2.91, -3.871], [1.259, 0.727, -2.313], [0.0, 2.907, -2.313], [3.777, 0.727, -2.313], [2.518, 2.907, -2.313], [2.518, 1.454, -1.799], [1.259, 3.634, -1.799], [0.0, 1.454, -1.799], [-1.259, 3.634, -1.799], [2.518, 1.454, -0.257], [1.259, 3.634, -0.257], [0.0, 1.454, -0.257], [-1.259, 3.634, -0.257], [-1.259, 2.18, 0.257], [-2.518, 4.361, 0.257], [1.259, 2.18, 0.257], [0.0, 4.361, 0.257], [-1.259, 2.18, 1.799], [-2.518, 4.361, 1.799], [1.259, 2.18, 1.799], [0.0, 4.361, 1.799], [0.0, 2.907, 2.313], [1.259, 0.727, 2.313], [2.518, 2.907, 2.313], [3.777, 0.727, 2.313], [-0.005, 2.91, 3.846], [1.268, 0.721, 3.867], [2.527, 2.903, 3.871], [3.772, 0.733, 3.842], [-0.001, 1.452, 4.336], [1.259, 3.641, 4.326], [2.522, 1.45, 4.406], [-1.252, 3.632, 4.41], [0.002, 1.444, 5.827], [1.263, 3.638, 5.817], [2.522, 1.45, 6.02], [-1.243, 3.625, 6.025], [1.219, 2.207, 6.362], [5.018, 0.005, 6.407], [-1.227, 2.157, 6.488], [0.038, 4.342, 6.492], [0.772, 2.456, 7.799], [4.539, 0.289, 7.857], [-0.626, 1.822, 7.922], [0.625, 3.992, 7.944], [1.593, 1.907, 8.707], [-2.36, 4.298, 9.04], [-1.016, 2.11, 9.241], [0.191, 4.214, 9.239], [2.439, 2.692, 10.037], [3.849, 0.567, 10.494], [2.552, 2.701, 12.624], [-0.013, 4.182, 12.609], [0.142, 1.236, 12.652], [1.325, 0.522, 14.886], [1.296, 3.438, 14.795], [3.849, 1.974, 14.801], [2.565, 4.153, 17.022], [2.583, 1.27, 17.028], [0.059, 2.712, 17.011], [3.834, 0.528, 19.182], [-1.175, 3.446, 19.223], [1.287, 1.978, 19.226]]}}, {"contact_face": "(010)", "contact_strains_percent": [-0.0, -0.3], "area_angstrom2": 22.0, "formula": "C80Ge12O8Ti7", "electron_barrier_eV": 4.13, "hole_barrier_eV": 1.16, "interface_energy_J_per_m2": -2.67, "k_mesh": [6, 6, 1], "largest_force_eV_per_angstrom": 0.346, "relaxation_settled": true, "thickest_mixed_layer_angstrom": 0.0, "contact_atoms": 19, "contact_atoms_over_3.6_angstrom_from_the_semiconductors": 15, "structure_from_the_learned_potential": {"lattice_angstrom": [[5.035, 0.0, 0.0], [-2.518, 4.361, 0.0], [-2.165, 1.124, 37.824]], "species": ["Ti", "Ge", "Ti", "Ge", "O", "O", "O", "O", "C", "C", "C", "C", "C", "C", "C", "C", "C", "C", "C", "C", "C", "C", "C", "C", "C", "C", "C", "C", "C", "C", "C", "C", "C", "C", "C", "C", "C", "C", "C", "C", "C", "C", "C", "C", "C", "C", "C", "C", "C", "C", "C", "C", "C", "C", "C", "C", "C", "C", "C", "C", "C", "C", "C", "C", "C", "C", "C", "C", "C", "C", "C", "C", "C", "C", "C", "C", "C", "C", "C", "C", "C", "C", "C", "C", "C", "C", "C", "C", "O", "O", "O", "O", "Ti", "Ge", "Ge", "Ti", "Ge", "Ge", "Ti", "Ge", "Ge", "Ti", "Ge", "Ge", "Ti", "Ge", "Ge"], "cartesian_positions_angstrom": [[-1.12, 3.52, -14.629], [-0.095, 1.165, -14.026], [2.603, 1.45, -12.421], [-1.117, 3.602, -12.192], [2.22, 3.036, -11.339], [1.017, 0.902, -11.317], [3.533, 0.857, -11.017], [-0.504, 3.168, -10.603], [1.845, 3.278, -10.012], [0.6, 1.107, -9.999], [4.235, 0.453, -9.924], [0.448, 2.639, -9.847], [2.484, 2.926, -8.552], [1.222, 0.734, -8.546], [3.797, 0.708, -8.454], [0.054, 2.876, -8.399], [-1.264, 3.627, -8.075], [2.504, 1.456, -8.086], [1.268, 3.632, -7.87], [0.0, 1.442, -7.875], [-1.262, 3.63, -6.458], [2.515, 1.45, -6.463], [1.266, 3.633, -6.383], [0.0, 1.438, -6.387], [3.769, 2.177, -5.926], [2.509, -0.001, -5.926], [1.264, 2.17, -5.899], [-2.51, 4.35, -5.888], [3.772, 2.177, -4.378], [2.512, -0.003, -4.376], [1.264, 2.175, -4.365], [-2.51, 4.352, -4.36], [1.26, 0.726, -3.848], [0.0, 2.901, -3.859], [3.778, 0.72, -3.858], [2.519, 2.901, -3.848], [1.259, 0.727, -2.313], [0.0, 2.907, -2.313], [3.777, 0.727, -2.313], [2.518, 2.907, -2.313], [2.518, 1.454, -1.799], [1.259, 3.634, -1.799], [0.0, 1.454, -1.799], [-1.259, 3.634, -1.799], [2.518, 1.454, -0.257], [1.259, 3.634, -0.257], [0.0, 1.454, -0.257], [-1.259, 3.634, -0.257], [-1.259, 2.18, 0.257], [-2.518, 4.361, 0.257], [1.259, 2.18, 0.257], [0.0, 4.361, 0.257], [-1.259, 2.18, 1.799], [-2.518, 4.361, 1.799], [1.259, 2.18, 1.799], [0.0, 4.361, 1.799], [0.0, 2.907, 2.313], [1.259, 0.727, 2.313], [2.518, 2.907, 2.313], [3.777, 0.727, 2.313], [0.002, 2.906, 3.85], [1.256, 0.726, 3.854], [2.518, 2.908, 3.851], [3.774, 0.723, 3.853], [2.516, 1.457, 4.366], [-0.002, 1.457, 4.362], [-1.255, 3.629, 4.361], [1.258, 3.626, 4.364], [2.515, 1.455, 5.906], [-1.264, 3.628, 5.898], [-0.009, 1.457, 5.9], [1.255, 3.626, 5.902], [2.512, 0.003, 6.386], [-0.002, 0.006, 6.391], [3.773, 2.171, 6.444], [1.251, 2.165, 6.431], [2.509, 0.006, 7.887], [-0.004, 0.002, 7.894], [3.77, 2.171, 8.039], [1.252, 2.172, 8.031], [-0.007, 2.936, 8.458], [2.512, 2.932, 8.465], [1.252, 0.686, 8.494], [3.771, 0.675, 8.482], [-0.014, 3.468, 9.88], [2.517, 3.464, 9.89], [1.258, 4.33, 9.944], [1.256, 0.006, 10.001], [-0.018, 2.618, 10.922], [2.47, 2.641, 10.957], [3.771, 0.438, 11.215], [1.231, 0.54, 11.262], [3.741, 2.009, 12.018], [1.583, 0.383, 13.099], [0.451, 2.614, 14.025], [4.259, 0.382, 14.696], [2.994, 2.546, 15.329], [1.748, 0.356, 16.096], [0.467, 2.52, 16.786], [4.247, 0.34, 17.487], [2.989, 2.527, 18.218], [1.731, 0.348, 18.946], [0.465, 2.517, 19.642], [4.224, 0.329, 20.375], [2.999, 2.534, 21.044], [1.695, 0.403, 21.87], [0.342, 2.565, 22.575]]}, "structure_relaxed_in_r2scan": {"lattice_angstrom": [[5.035, 0.0, 0.0], [-2.518, 4.361, 0.0], [-1.925, 1.153, 37.849]], "species": ["Ti", "Ge", "Ti", "Ge", "O", "O", "O", "O", "C", "C", "C", "C", "C", "C", "C", "C", "C", "C", "C", "C", "C", "C", "C", "C", "C", "C", "C", "C", "C", "C", "C", "C", "C", "C", "C", "C", "C", "C", "C", "C", "C", "C", "C", "C", "C", "C", "C", "C", "C", "C", "C", "C", "C", "C", "C", "C", "C", "C", "C", "C", "C", "C", "C", "C", "C", "C", "C", "C", "C", "C", "C", "C", "C", "C", "C", "C", "C", "C", "C", "C", "C", "C", "C", "C", "C", "C", "C", "C", "O", "O", "O", "O", "Ti", "Ge", "Ge", "Ti", "Ge", "Ge", "Ti", "Ge", "Ge", "Ti", "Ge", "Ge", "Ti", "Ge", "Ge"], "cartesian_positions_angstrom": [[-1.164, 3.441, -14.701], [-0.302, 0.962, -14.131], [2.604, 1.414, -12.382], [-1.142, 3.579, -12.201], [2.232, 3.03, -11.326], [1.014, 0.91, -11.324], [3.556, 0.858, -11.015], [-0.498, 3.184, -10.61], [1.851, 3.27, -10.004], [0.607, 1.116, -10.004], [4.252, 0.449, -9.924], [0.45, 2.64, -9.853], [2.489, 2.924, -8.546], [1.225, 0.74, -8.549], [3.8, 0.709, -8.455], [0.049, 2.874, -8.407], [-1.26, 3.634, -8.076], [2.506, 1.455, -8.084], [1.266, 3.631, -7.88], [0.003, 1.442, -7.876], [-1.265, 3.635, -6.459], [2.514, 1.455, -6.46], [1.267, 3.636, -6.392], [0.002, 1.444, -6.388], [3.772, 2.182, -5.928], [2.512, 0.002, -5.928], [1.264, 2.177, -5.9], [-2.512, 4.356, -5.89], [3.77, 2.184, -4.376], [2.511, 0.004, -4.374], [1.264, 2.178, -4.363], [-2.512, 4.356, -4.358], [1.257, 0.728, -3.85], [-0.0, 2.906, -3.86], [3.776, 0.728, -3.859], [2.518, 2.906, -3.851], [1.259, 0.727, -2.313], [0.0, 2.907, -2.313], [3.777, 0.727, -2.313], [2.518, 2.907, -2.313], [2.518, 1.454, -1.799], [1.259, 3.634, -1.799], [0.0, 1.454, -1.799], [-1.259, 3.634, -1.799], [2.518, 1.454, -0.257], [1.259, 3.634, -0.257], [0.0, 1.454, -0.257], [-1.259, 3.634, -0.257], [-1.259, 2.18, 0.257], [-2.518, 4.361, 0.257], [1.259, 2.18, 0.257], [0.0, 4.361, 0.257], [-1.259, 2.18, 1.799], [-2.518, 4.361, 1.799], [1.259, 2.18, 1.799], [0.0, 4.361, 1.799], [0.0, 2.907, 2.313], [1.259, 0.727, 2.313], [2.518, 2.907, 2.313], [3.777, 0.727, 2.313], [0.0, 2.908, 3.853], [1.257, 0.727, 3.86], [2.518, 2.907, 3.852], [3.778, 0.727, 3.857], [2.519, 1.46, 4.372], [-0.002, 1.461, 4.375], [-1.258, 3.628, 4.365], [1.26, 3.63, 4.364], [2.518, 1.458, 5.919], [-1.255, 3.632, 5.904], [0.004, 1.46, 5.92], [1.259, 3.632, 5.902], [2.52, 0.004, 6.398], [0.003, 0.005, 6.396], [3.779, 2.178, 6.452], [1.261, 2.182, 6.454], [2.517, 0.007, 7.895], [0.009, 0.01, 7.894], [3.778, 2.18, 8.055], [1.262, 2.188, 8.057], [-0.003, 2.94, 8.503], [2.525, 2.946, 8.499], [1.265, 0.7, 8.485], [3.781, 0.686, 8.476], [-0.004, 3.519, 9.935], [2.518, 3.53, 9.925], [1.257, 4.402, 9.929], [1.262, 0.074, 9.972], [-0.012, 2.818, 11.086], [2.491, 2.823, 11.07], [3.8, 0.631, 11.136], [1.252, 0.75, 11.149], [3.711, 2.08, 12.091], [1.619, 0.32, 12.952], [0.697, 2.543, 13.978], [4.408, 0.355, 14.701], [3.177, 2.535, 15.319], [1.9, 0.352, 16.072], [0.611, 2.506, 16.746], [4.406, 0.327, 17.486], [3.142, 2.517, 18.189], [1.879, 0.341, 18.931], [0.607, 2.513, 19.624], [4.375, 0.323, 20.355], [3.148, 2.531, 21.034], [1.858, 0.38, 21.837], [0.443, 2.548, 22.621]]}}], "notes_on_the_results": {"notes": ["the search could add or remove atoms at the chemical potentials given, as if from a reservoir, and the interface energy includes what that gained; had the two crystals been their only source, with pure elements left over, the same cells would give −2.52 J/m², or less if those elements reacted in turn"]}, "run_times": ["structure search with the learned potential PET-MAD, 2 runs (91 to 107 atoms): 782 to 822 s each on 16 vCPUs (AMD EPYC).", "r²SCAN relaxation in our DFT code, 2 runs (91 to 107 atoms): 204 to 250 s each on 16 vCPUs (AMD EPYC, Intel Xeon).", "r²SCAN single point in our DFT code, 2 runs (91 to 107 atoms): 226 to 383 s each on 16 vCPUs (AMD EPYC, Intel Xeon)."]}